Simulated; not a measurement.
{"subject": "InAlP₂ with Zn on 6.25% of the Al sites (6.8×10²⁰ cm⁻³)", "series": ["Dopants on 6.25% of the Al sites of InAlP₂ (6.8×10²⁰ cm⁻³)", "Zn on Al in InAlP₂"], "host": {"name": "InAlP₂", "space_group": "P-4m2", "conventional_vectors_ang": {"a": [0.0, -4.016, 0.0], "b": [4.016, 0.0, 0.0], "c": [0.0, 0.0, 5.694]}, "about": "Its lattice was relaxed beforehand in our DFT code, with r²SCAN. It's an ordered model of an alloy whose real crystals are usually disordered.", "conduction_edge_at": "M", "valence_edge_at": "Γ"}, "cell": {"about": "One neutral dopant in a periodic cell with the undoped lattice, so the dopants form an ordered array, all of them substitutional, with no pairs, clusters or compensating defects. It doesn't show whether so much can be dissolved, or how much of it would be active in a real sample. In particular, one neutral dopant can't form a negative DX centre by taking another's electron.", "formula": "In16Al15P32Zn", "nearest_dopants_apart_ang": 11.4, "vectors_ang": [[0.0, 0.0, -11.388], [8.033, 8.033, 5.694], [8.033, -8.033, -5.694]]}, "structure": {"method": "r²SCAN in VASP 6.6.1 (our patched build), on a k-mesh of 3×3×3, through Γ, with our own optimiser. PBEsol first relaxed 6 starts with no symmetry in a cell of 64 atoms: the dopant on its site, with its neighbours moved out or in, with a bond broken in either of two ways, and shaken. r²SCAN then relaxed the lowest few there, each with the symmetry that it nearly had, and the best once more with no symmetry and a bond stretched. A form with less symmetry is taken only if it's lower by about 0.03 eV. In r²SCAN, a dopant whose valence differs from the replaced atom's began with a moment, and unless one is given lost it, or was lower without it. A hybrid's own relaxation, which wasn't run, might trap a carrier that this leaves free.", "site": "Al site, beside 4 P", "point_group": "-42m", "keeps_the_site's_symmetry": true, "dopant's_move_ang": 0.0, "bonds_ang": ["P 2.392", "P 2.392", "P 2.392", "P 2.392"], "the_replaced_atom's_bonds_ang": ["P 2.389", "P 2.389", "P 2.389", "P 2.389"], "atoms_near_the_dopant_ang": ["Zn 0.000 0.000 0.000", "P -2.016 0.000 -1.288", "P 0.000 -2.016 1.288", "P 2.016 0.000 -1.288", "P 0.000 2.016 1.288", "In -2.016 -1.983 -2.837", "In 2.016 -1.983 -2.837", "In -2.016 1.983 -2.837", "In 2.016 1.983 -2.837", "In -1.983 -2.016 2.837", "In 1.983 -2.016 2.837", "In -1.983 2.016 2.837", "In 1.983 2.016 2.837", "Al 4.010 0.000 -0.018", "Al -4.010 0.000 -0.018", "Al 0.000 4.010 0.018", "Al 0.000 -4.010 0.018"]}, "lattice_strain": {"method": "r²SCAN in VASP 6.6.1 (our patched build): the doped cell's stress, less the undoped cell's and corrected for the plane waves' cutoff and the forces left on its atoms, over the host's stiffness. This is the strain that would free the cell, to first order, averaged over the dopant's orientations. It includes the free carriers' own effect. The bands below are at the undoped lattice, and the gap's further change is the undoped host's under this strain, in r²SCAN.", "known_error": "Against measured lattices, for 17 dopants in Si, Ge, diamond, GaAs, GaSb and two oxides, the median error in the strain over the dopants' density was 0.25 Å³, or 9%, with every sign right, which passed our check. In those oxides, Nb's in SrTiO₃ was 1% too large, and Sn's in In₂O₃ 37% too small. It has no layered host.", "mean_linear_strain_percent": -0.012, "by_axis_percent": {"across c": -0.084, "along c": 0.131}, "linear_strain_over_the_dopants'_density_ang3": -0.18, "gap's_further_change_eV": -0.008}, "bands": {"method": "Each method is a self-consistent run in VASP 6.6.1 (our patched build) on the structure above, with a Gaussian smearing of 0.08 eV and no spin–orbit coupling. Our own script unfolds its orbitals by projecting them on the host's Bloch states. A doped cell's band edge is where most of the weight of the host's edge state has gone, so the dopant's own states may lie in the gap beyond it. Where the dopant splits degenerate states, an edge or valley is the mean of those that fold onto one k-point of the cell. Changes are from the same cell with no dopant, and an edge's own shift is against the mean potential at the cores of the host's atoms beyond the dopant's neighbours. A share on an atom is that of the weight within all the atoms' spheres. Carriers count as free where over half of their orbital (or 35%, if that gives a whole number of them) lies on the host's few states nearest the edge, or nearly all on its nearest dozen, and the edge itself holds some. Two filled orbitals that share one such state evenly count as one. The plane waves reach 430 eV, with the PAW files Al_GW, In_d_GW, P_GW and Zn_GW. The undoped host's Fermi surface for that many carriers comes from fine k-meshes of its primitive cell, in the same method, at 0 K, and gives the rigid bands' values. The unfolded band's shift and slope at 4 pairs of k-points then give the values with the dopant, and those with the same carriers in a uniform background in its place. Those points lie away from the array's Bragg planes, on HSE06's surface for the nearest of 0.5, 1, 2 or 3 carriers in the cell. An ordered array also slows an orbital just by mixing in the host's states that it folds nearby, as a random alloy wouldn't. So the slope is divided by that which the same mixture of up to 14 of the nearest would have in the rigid bands. The Fermi level and the edges keep the array's repulsion between those states, except among nearly level ones, whose mean is taken. The optical mass is ne²/ε₀ωp², with ωp unscreened, so a measured plasma edge lies lower by about √ε∞. It has no enhancement by phonons. None of these functionals has the carriers' dynamical screening, which narrows a real doped crystal's gap, and only the hybrid has part of their exchange. The array folds host states near the valence edge onto each other, and the dopant's self-consistent potential mixes them. The scattering potential is the root-mean-square matrix element between those that first become nearly level, about 0.19 eV from the edge and 0.55 Å⁻¹ apart, times the cell's volume. Where a second band is nearly level at the same wavevector, the mean includes the element with it too, which may be zero by symmetry. In the Born approximation the rate of scattering between them goes as its square. It isn't a mobility, and says nothing of scattering between other states. It's left out where the dopant mixes them strongly with further levels.", "known_error": "The masses missed our check against measured plasma energies: for 10 pairs of host and dopant, HSE06's median error was 32%, and the meta-GGAs' 19 to 34%. In HSE06, Mo in In₂O₃ got no mass, and counts as a miss. P in Ge was within 1%, Sn in In₂O₃ about 10% too light, C in GaAs 45% too heavy, and Nb in SrTiO₃ 65% too light. Two labs' masses for Al in ZnO themselves differ by a factor of 1.8. The rise of the absorption edge, or of the Fermi level over the valence edge, missed our check: for 10 donors in oxides and GaN, HSE06's was always above the measured one, by a median of 0.24 eV, or 82%, and the meta-GGAs' by 0.23 to 0.29 eV. It had the right order in 39 of the 41 pairs of one lab's samples that differ by over 0.05 eV. The gap's narrowing by carriers missed our check: for Si in β-Ga₂O₃ and Zn in GaAs, HSE06 gave only about 12% of that inferred from measurements, and the meta-GGAs about 5%. In our tests on F in ZnO and Al in Si, a cutoff of 620 eV with finer grids moved the meta-GGAs' change of gap, Fermi level and mass by at most 1%. For Al in 54 atoms of Si, a finer k-mesh moved HSE06's by 3%, 1% and under 1%. The array's shape matters. For 147 dopants in two shapes of cell, scaled to one concentration, r²SCAN's change of gap differed by a median of 0.012 eV (28% of it), and for one in ten by over 0.04 eV, or more than its own size. Between two shapes of cell, for 120 donors and acceptors in r²SCAN, the dopant's effect on the Fermi level differed by a median of 0.006 eV (2% of its depth), and for one in ten by over 0.04 eV (9%). Its effect on the mass differed by under 4% of the mass for nine in ten.", "HSE06, a screened hybrid": {"k_mesh": "2×2×2, shifted off Γ", "spin": "It was run without spin.", "outcome": "Each dopant gives 1 free hole to the host's valence band, or 6.8×10²⁰ cm⁻³.", "undoped_gap_eV": 2.266, "gap_change_eV": -0.047, "conduction_edge": {"shift_eV": 0.068, "weight_kept_percent": 99, "on_the_dopant_percent": 0.8}, "valence_edge": {"shift_eV": 0.115, "weight_kept_percent": 97, "on_the_dopant_percent": 1.3}, "next_valleys": [{"band": "conduction", "at": "0.21 of the way from Γ to Z", "from_the_edge_when_undoped_eV": 0.136, "change_eV": -0.012}, {"band": "conduction", "at": "R", "from_the_edge_when_undoped_eV": 0.327, "change_eV": -0.027}], "free_holes": {"with_the_dopant": {"fermi_level_below_the_valence_edge_eV": 0.215, "fermi_level_below_the_conduction_edge_eV": 2.435, "optical_mass_in_electron_masses": 0.628, "unscreened_plasma_energy_eV": 1.22}, "undoped_in_a_uniform_background": {"gap_change_eV": -0.005, "fermi_level_below_the_valence_edge_eV": 0.233, "optical_mass_in_electron_masses": 0.616, "unscreened_plasma_energy_eV": 1.23}, "undoped_with_rigid_bands": {"fermi_level_below_the_valence_edge_eV": 0.219, "optical_mass_in_electron_masses": 0.631, "optical_mass_by_axis": {"across c": 0.6, "along c": 0.705}, "unscreened_plasma_energy_eV": 1.22, "states_at_the_fermi_level_per_eV_cm3": 6.5e+21}}, "band_at_the_fermi_surface": {"slope_over_the_undoped_band's": 1.01, "at_each_pair_of_k_points": [0.97, 0.98, 1.02, 1.02], "with_only_the_seven_nearest_put_down_to_the_array": 0.99, "with_the_array's_own_slowing": 0.96, "weight_kept_percent": 90, "on_the_dopant_percent": 2.1, "mostly_in_its_shell": "d", "on_the_replaced_atom_when_undoped_percent": 0.3}, "scattering_potential_for_holes_eV_ang3": 44.0}, "r²SCAN, a meta-GGA": {"k_mesh": "5×5×5, through Γ", "spin": "It was run without spin.", "outcome": "Each dopant gives 1 free hole to the host's valence band, or 6.8×10²⁰ cm⁻³.", "undoped_gap_eV": 1.92, "gap_change_eV": -0.015, "conduction_edge": {"shift_eV": 0.066, "weight_kept_percent": 99, "on_the_dopant_percent": 0.9}, "valence_edge": {"shift_eV": 0.08, "weight_kept_percent": 97, "on_the_dopant_percent": 1.5}, "next_valleys": [{"band": "conduction", "at": "0.21 of the way from Γ to Z", "from_the_edge_when_undoped_eV": 0.134, "change_eV": -0.012}, {"band": "conduction", "at": "R", "from_the_edge_when_undoped_eV": 0.267, "change_eV": -0.027}], "free_holes": {"with_the_dopant": {"fermi_level_below_the_valence_edge_eV": 0.193, "fermi_level_below_the_conduction_edge_eV": 2.098, "optical_mass_in_electron_masses": 0.677, "unscreened_plasma_energy_eV": 1.18}, "undoped_in_a_uniform_background": {"gap_change_eV": 0.028, "fermi_level_below_the_valence_edge_eV": 0.211, "optical_mass_in_electron_masses": 0.661, "unscreened_plasma_energy_eV": 1.19}, "undoped_with_rigid_bands": {"fermi_level_below_the_valence_edge_eV": 0.213, "optical_mass_in_electron_masses": 0.656, "optical_mass_by_axis": {"across c": 0.619, "along c": 0.743}, "unscreened_plasma_energy_eV": 1.2, "states_at_the_fermi_level_per_eV_cm3": 6.8e+21}, "rigid_bands'_change_with_spin_orbit_coupling": {"fermi_level's_depth_eV": 0.025, "optical_mass_percent": 3}}, "band_at_the_fermi_surface": {"slope_over_the_undoped_band's": 0.97, "at_each_pair_of_k_points": [0.92, 0.93, 0.99, 1.0], "with_only_the_seven_nearest_put_down_to_the_array": 0.95, "with_the_array's_own_slowing": 0.92, "weight_kept_percent": 88, "on_the_dopant_percent": 2.6, "mostly_in_its_shell": "d", "on_the_replaced_atom_when_undoped_percent": 0.3}, "scattering_potential_for_holes_eV_ang3": 42.0}, "TASK, a meta-GGA made for band gaps": {"k_mesh": "5×5×5, through Γ", "spin": "It was run without spin.", "outcome": "Each dopant gives 1 free hole to the host's valence band, or 6.8×10²⁰ cm⁻³.", "undoped_gap_eV": 2.321, "gap_change_eV": -0.027, "conduction_edge": {"shift_eV": 0.063, "weight_kept_percent": 99, "on_the_dopant_percent": 0.4}, "valence_edge": {"shift_eV": 0.09, "weight_kept_percent": 96, "on_the_dopant_percent": 1.7}, "next_valleys": [{"band": "conduction", "at": "0.21 of the way from Γ to Z", "from_the_edge_when_undoped_eV": 0.366, "change_eV": -0.005}, {"band": "conduction", "at": "R", "from_the_edge_when_undoped_eV": 0.37, "change_eV": -0.02}], "free_holes": {"with_the_dopant": {"fermi_level_below_the_valence_edge_eV": 0.196, "fermi_level_below_the_conduction_edge_eV": 2.49, "optical_mass_in_electron_masses": 0.664, "unscreened_plasma_energy_eV": 1.19}, "undoped_in_a_uniform_background": {"gap_change_eV": 0.019, "fermi_level_below_the_valence_edge_eV": 0.218, "optical_mass_in_electron_masses": 0.645, "unscreened_plasma_energy_eV": 1.21}, "undoped_with_rigid_bands": {"fermi_level_below_the_valence_edge_eV": 0.22, "optical_mass_in_electron_masses": 0.64, "optical_mass_by_axis": {"across c": 0.608, "along c": 0.718}, "unscreened_plasma_energy_eV": 1.21, "states_at_the_fermi_level_per_eV_cm3": 6.5e+21}}, "band_at_the_fermi_surface": {"slope_over_the_undoped_band's": 0.96, "at_each_pair_of_k_points": [0.91, 0.93, 0.98, 1.0], "with_only_the_seven_nearest_put_down_to_the_array": 0.95, "with_the_array's_own_slowing": 0.91, "weight_kept_percent": 87, "on_the_dopant_percent": 2.9, "mostly_in_its_shell": "d", "on_the_replaced_atom_when_undoped_percent": 0.3}, "scattering_potential_for_holes_eV_ang3": 47.0, "notes": ["This method puts another state lowest at the conduction edge's k-point than the others do, so its edge and its change of gap are that state's."]}, "LAK, a meta-GGA made for gaps and bonding": {"k_mesh": "5×5×5, through Γ", "spin": "It was run without spin.", "outcome": "Each dopant gives 1 free hole to the host's valence band, or 6.8×10²⁰ cm⁻³.", "undoped_gap_eV": 2.325, "gap_change_eV": -0.02, "conduction_edge": {"shift_eV": 0.066, "weight_kept_percent": 99, "on_the_dopant_percent": 0.8}, "valence_edge": {"shift_eV": 0.086, "weight_kept_percent": 96, "on_the_dopant_percent": 1.7}, "next_valleys": [{"band": "conduction", "at": "0.21 of the way from Γ to Z", "from_the_edge_when_undoped_eV": 0.137, "change_eV": -0.009}, {"band": "conduction", "at": "R", "from_the_edge_when_undoped_eV": 0.323, "change_eV": -0.027}], "free_holes": {"with_the_dopant": {"fermi_level_below_the_valence_edge_eV": 0.177, "fermi_level_below_the_conduction_edge_eV": 2.482, "optical_mass_in_electron_masses": 0.725, "unscreened_plasma_energy_eV": 1.14}, "undoped_in_a_uniform_background": {"gap_change_eV": 0.024, "fermi_level_below_the_valence_edge_eV": 0.199, "optical_mass_in_electron_masses": 0.699, "unscreened_plasma_energy_eV": 1.16}, "undoped_with_rigid_bands": {"fermi_level_below_the_valence_edge_eV": 0.201, "optical_mass_in_electron_masses": 0.695, "optical_mass_by_axis": {"across c": 0.662, "along c": 0.77}, "unscreened_plasma_energy_eV": 1.16, "states_at_the_fermi_level_per_eV_cm3": 7e+21}}, "band_at_the_fermi_surface": {"slope_over_the_undoped_band's": 0.96, "at_each_pair_of_k_points": [0.9, 0.92, 0.98, 0.99], "with_only_the_seven_nearest_put_down_to_the_array": 0.94, "with_the_array's_own_slowing": 0.9, "weight_kept_percent": 86, "on_the_dopant_percent": 3.1, "mostly_in_its_shell": "d", "on_the_replaced_atom_when_undoped_percent": 0.3}, "scattering_potential_for_holes_eV_ang3": 44.0}, "agreement": "The methods agree on the number of free carriers. At the undoped lattice the gap narrows in HSE06, r²SCAN, TASK and LAK. Against the rigid bands', the optical mass changes by no more than 8% in HSE06, r²SCAN, TASK and LAK."}, "run_times": ["PBEsol relaxation of a doped cell in VASP, 6 runs (64 atoms): 255 to 460 s each on 8 vCPUs (AMD EPYC, Intel Xeon).", "r²SCAN relaxation of a doped cell in VASP, 2 runs (64 atoms): 1,990 to 3,845 s each on 32 vCPUs (AMD EPYC).", "r²SCAN bands of the doped cell in VASP (64 atoms): 1,715 s on 32 vCPUs (Intel Xeon).", "r²SCAN stress of the doped cell in VASP (64 atoms): 2,300 s on 32 vCPUs (AMD EPYC).", "r²SCAN stress of the undoped cell in VASP (64 atoms): 3,164 s on 32 vCPUs (AMD EPYC).", "r²SCAN bands of the undoped cell in VASP (64 atoms): 1,875 s on 32 vCPUs (Intel Xeon).", "r²SCAN bands of the undoped cell with carriers in a uniform background in VASP (64 atoms): 2,077 s on 32 vCPUs (AMD EPYC).", "TASK bands of the doped cell in VASP (64 atoms): 2,433 s on 32 vCPUs (AMD EPYC).", "TASK bands of the undoped cell in VASP (64 atoms): 2,219 s on 32 vCPUs (Intel Xeon).", "TASK bands of the undoped cell with carriers in a uniform background in VASP (64 atoms): 1,968 s on 32 vCPUs (AMD EPYC).", "LAK bands of the doped cell in VASP (64 atoms): 3,068 s on 32 vCPUs (AMD EPYC).", "LAK bands of the undoped cell in VASP (64 atoms): 1,949 s on 32 vCPUs (AMD EPYC).", "LAK bands of the undoped cell with carriers in a uniform background in VASP (64 atoms): 1,468 s on 32 vCPUs (AMD EPYC).", "HSE06 bands of the doped cell in VASP (64 atoms): 8,314 s on 32 vCPUs (Intel Xeon).", "HSE06 bands of the undoped cell in VASP (64 atoms): 8,422 s on 32 vCPUs (AMD EPYC).", "HSE06 bands of the undoped cell with carriers in a uniform background in VASP (64 atoms): 8,959 s on 32 vCPUs (AMD EPYC)."]}